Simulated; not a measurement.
{"formula": "Sr2Ga3Al4Sn", "space_group": "P-4m2", "property": "electric field gradients and quadrupole couplings", "method": {"name": "r²SCAN", "program": "dft", "known_error": "In our tests on 74 crystals, 83 quadrupole couplings of various elements lay typically 10% from the measured ones, and within 25% four times in five, though small ones can be far off."}, "notes": ["The gradients are for atoms at rest. Vzz is the tensor's principal value of largest size. A coupling is the size of eQVzz/h, for the isotope's tabulated quadrupole moment Q (Stone, IAEA, INDC(NDS)-0833, 2021). A site's number counts its element's sites in the structure's order.", "Spin–orbit coupling is left out, which can move the gradients at and beside Sn. In our tests it moved some heavy elements' by next to nothing, and Bi's in Bi₂Se₃ by over half."], "caution": "Some of these results are doubtful; see the notes after them.", "values": {"sites": {"Sr": {"Vzz_1e21_V_per_m2": 1.64, "asymmetry": 0.37, "isotope": "87Sr", "quadrupole_coupling_size_MHz": 12.1, "highest_NQR_line_MHz": 1.99}, "Ga1": {"Vzz_1e21_V_per_m2": -7.11, "asymmetry": 0.0, "isotope": "69Ga", "quadrupole_coupling_size_MHz": 29.4, "highest_NQR_line_MHz": 14.7}, "Ga2": {"Vzz_1e21_V_per_m2": -1.17, "asymmetry": 0.03, "isotope": "69Ga", "quadrupole_coupling_size_MHz": 4.85, "highest_NQR_line_MHz": 2.43}, "Al1": {"Vzz_1e21_V_per_m2": -1.6, "asymmetry": 0.0, "Vzz_axis": "along c", "isotope": "27Al", "quadrupole_coupling_size_MHz": 5.67, "highest_NQR_line_MHz": 1.7}, "Al2": {"Vzz_1e21_V_per_m2": -1.71, "asymmetry": 0.0, "Vzz_axis": "along c", "isotope": "27Al", "quadrupole_coupling_size_MHz": 6.08, "highest_NQR_line_MHz": 1.82}, "Al3": {"Vzz_1e21_V_per_m2": -1.28, "asymmetry": 0.39, "Vzz_axis": "along c (towards a neighbouring Ga)", "isotope": "27Al", "quadrupole_coupling_size_MHz": 4.54, "highest_NQR_line_MHz": 1.32}, "Sn": {"Vzz_1e21_V_per_m2": -12.3, "asymmetry": 0.0}}}, "structure": {"cell": {"a": 4.562, "c": 10.812}, "sites": [["Sr", "2g", 0, 0.5, 0.2554], ["Ga", "1a", 0, 0, 0], ["Ga", "2g", 0, 0.5, 0.6275], ["Al", "1c", 0.5, 0.5, 0.5], ["Al", "1d", 0, 0, 0.5], ["Al", "2g", 0, 0.5, 0.8615], ["Sn", "1b", 0.5, 0.5, 0]], "relaxed_in": "r²SCAN", "starting_structure": "a calculated one from the Alexandria database"}, "ground_state": {"method": "r²SCAN", "program": "dft", "energy_above_hull_meV_per_atom": 63, "magnetic_order": "none"}, "notes_on_the_results": {"notes": ["By Löwdin's projections, Al1's p orbital along the axis of Vzz holds 0.73 electrons, and the two across it 0.60 each on average; Al2's p orbital along the axis of Vzz holds 0.73 electrons, and the two across it 0.60 each on average; Al3's p orbital along the axis of Vzz holds 0.72 electrons, and the two across it 0.69 each on average. These counts move charge from anions to cations, so they compare only between sites with like neighbours, and to about 0.03 electron. In our tests an imbalance of under 0.2 electron followed the gradient poorly.", "At Sr, Ga1, Ga2 and Sn, a coarser mesh of k-points may change the gradient by up to a quarter, or by 0.04 × 10²¹ V/m² where it is small."]}, "run_times": {"this_property": ["r²SCAN single point with electric field gradients (10 atoms, 1,690 k-points): 15 s on 16 vCPUs (AMD EPYC).", "r²SCAN single point with electric field gradients (10 atoms, 784 k-points): 38 s on 4 vCPUs (Intel Xeon).", "r²SCAN single point (10 atoms, 384 k-points): 31 s on 4 vCPUs (AMD EPYC).", "Together these used 8.6 vCPU-minutes."]}}